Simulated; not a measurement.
{"formula": "MnPt5", "space_group": "P4/mmm", "property": "orbital make-up of the electronic states", "method": {"name": "r²SCAN, with Löwdin's projections of the states", "program": "our DFT code", "known_error": "In our tests on 61 crystals, our DFT code and VASP agreed within 0.05 eV on a centre and 1 point on a share nine times in ten, but another choice of orbitals often changes a share by 10 to 60% of itself, and typically moves a centre by 0.1 eV, or by 0.3 for an early metal's d and 0.7 for a metal's p."}, "notes": ["Our DFT code projects the states on free atoms' orbitals, made orthogonal by Löwdin's method, and our own script averages over energy, so counts and shares are approximate.", "A shell's centre is the mean energy of the middle 80% of its filled states, over all its element's atoms, and its marks are the means around their 10% and 90% points. Its count includes its share of the bonds, so a formally empty shell has one too.", "Energies are from the Fermi level, and states are counted down to −12 eV. A shell may have gaps between its marks, so its centre is a mean and needn't be a level. Weight in a distant band can pull a mark far out, and the centre too.", "Densities of states are of both spins, and are converged to about 5%, except beside narrow peaks and in dips. Those at the Fermi level are averaged over about 0.1 eV, so beside a steep edge they take in its tail.", "The rest of the states lies in shells that aren't named, such as most elements' outer s, or in no orbital, as between the atoms. Most metals' empty p shells aren't projected on, so their neighbours' counts and shares take in part of that weight.", "These states are calculated without spin–orbit coupling, which would split Pt 5d.", "The remaining notes are on the crystal's structure and ground state.", "r²SCAN can give a metal moments that are too large, or that the real one lacks, and can choose the wrong order."], "structure": {"cell": {"a": 2.768, "c": 11.787}, "sites": [["Mn", "1a", 0, 0, 0], ["Pt", "1d", 0.5, 0.5, 0.5], ["Pt", "2g", 0, 0, 0.331], ["Pt", "2h", 0.5, 0.5, 0.157]], "relaxed_in": "r²SCAN", "starting_structure": "a calculated one from the Alexandria database"}, "values": {"filled_shells": {"Mn 3d": {"electrons_per_atom": 5.5, "centre_eV": -3.16, "lower_mark_eV": -5.2, "upper_mark_eV": -1.1}, "Pt 5d": {"electrons_per_atom": 9.0, "centre_eV": -3.37, "lower_mark_eV": -6.0, "upper_mark_eV": -0.7}}, "states_at_the_fermi_level_per_eV_per_atom": 1.13, "mean_states_per_eV_per_atom_in_ranges_from_the_fermi_level": {"−1.5 to 0 eV": 1.17, "−0.3 to 0 eV": 1.3, "0 to 0.3 eV": 0.87, "0 to 1.5 eV": 0.46}, "shares_at_the_fermi_level_percent": {"Pt 5d": 91, "Mn 3d": 4, "the rest": 6}, "states_at_the_fermi_level_per_eV_per_atom_of_its_element": {"Mn 3d": 0.24, "Pt 5d": 1.23}}, "ground_state": {"method": "r²SCAN", "program": "our DFT code", "energy_above_hull_meV_per_atom": 89, "magnetic_order": "antiferromagnetic"}, "notes_on_the_results": {"notes": ["Within 1.5 eV of the Fermi level the density of states, per eV and atom and averaged over about 0.1 eV, is highest (1.34) at −0.15 eV. Within 1.5 eV of the Fermi level it is lowest (0.21) at +1.25 eV.", "The remaining notes are on the crystal's structure and ground state.", "The crystal lies 89 meV per atom above another structure of this formula, one from Alexandria in space group Cmmm."]}, "run_times": {"this_property": ["Our DFT code, r²SCAN single point with density of states (12 atoms, 243 k-points, 1,734-point k-mesh for the density of states, spin-polarised): 71 s on 16 vCPUs (Intel Xeon)."]}}